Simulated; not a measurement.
{"formula": "Ru2RhPt6", "space_group": "C2/m", "property": "relaxed structure and formation energy", "method": {"name": "r²SCAN", "program": "dft", "known_error": "On alloys and other crystals with few anions or none in our tests, it missed measured formation enthalpies by 0.05 eV per atom and volumes by 1.5% on average. Its competing phases and elements may have used any of our builds. Put on one zero, their energies agreed within 0.13 meV per atom in nine of ten, but about one magnetic run in fifty ended in another state."}, "notes": ["A learned potential took the relaxation's first steps, and DFT finished it. No distortion of lower symmetry was looked for, except any that an order of spins or orbitals brings, so the crystal may be unstable against one.", "The values with spin–orbit coupling rest on a further run, with no atom moved. All the others leave it out.", "The hull is built from a list of measured and predicted phases of these elements, in the same method. Most of those were relaxed by a learned potential and then loosely by DFT, which in a few left the potential's cell as it was.", "In our tests the cohesive energies of 22 transition metals missed by 0.4 eV per atom on average, and a compound carries its elements' errors in proportion.", "The states at the Fermi level are averaged over about 0.1 eV.", "A label such as Pt1 counts that element's sites, in the structure's order.", "The formation energy is relative to hcp Ru, fcc Rh and fcc Pt.", "Our list of phases has no other structure of this formula, so none was compared."], "structure": {"cell": {"a": 14.26, "b": 2.755, "c": 8.242, "beta": 124.99}, "sites": [["Ru", "4i", 0.3277, 0, 0.6572], ["Rh", "2a", 0, 0, 0], ["Pt", "4i", 0.0039, 0, 0.3297], ["Pt", "4i", 0.3314, 0, 0.3355], ["Pt", "4i", 0.3354, 0, 0.9961]], "relaxed_in": "r²SCAN", "before_relaxation": {"source": "a calculated one from the Alexandria database", "space_group": "C2/m", "cell": {"a": 14.368, "b": 2.783, "c": 8.307, "beta": 125.05}, "sites": [["Ru", "4i", 0.3287, 0, 0.6587], ["Rh", "2a", 0, 0, 0], ["Pt", "4i", 0.0036, 0, 0.3302], ["Pt", "4i", 0.3313, 0, 0.3355], ["Pt", "4i", 0.3352, 0, 0.9967]]}}, "values": {"formation_energy_eV_per_atom": 0.012, "energy_above_hull_meV_per_atom": 39, "cohesive_energy_eV_per_atom": 5.78, "band_gap_eV": 0.0, "states_at_fermi_level_per_eV_per_atom": 1.33, "unenhanced_sommerfeld_coefficient_mJ_per_K2_per_mol_of_atoms": 3.14, "density_g_per_cm3": 18.47, "volume_Å3_per_atom": 14.74, "magnetic_order": "none", "formation_energy_with_spin_orbit_eV_per_atom": 0.011, "band_gap_with_spin_orbit_eV": 0.0, "states_at_fermi_level_with_spin_orbit_per_eV_per_atom": 1.28, "dimensions_of_bonding": 3, "is_polar": false, "nearest_neighbours_Å": {"Ru–Ru": 2.63, "Ru–Pt": 2.68, "Rh–Pt": 2.69}, "neighbours": {"Ru": "4 Ru (2 at 2.63 and 2 at 2.76 Å), 6 Pt (3 at 2.68, 2 at 2.72 and 1 at 2.73 Å) and 2 Rh at 2.82 Å [cuboctahedron]", "Rh": "6 Pt (2 at 2.69 and 4 at 2.71 Å), 2 Rh at 2.76 Å and 4 Ru at 2.82 Å [cuboctahedron]", "Pt1": "1 Rh at 2.69 Å, 2 Ru at 2.72 Å and 9 Pt at 2.76 to 2.87 Å [cuboctahedron]", "Pt2": "3 Ru at 2.68 Å and 9 Pt at 2.75 to 2.84 Å [cuboctahedron]", "Pt3": "2 Rh at 2.71 Å, 1 Ru at 2.73 Å and 9 Pt at 2.75 to 2.83 Å [cuboctahedron]"}, "lowest_mixture_of_other_formulas": [{"formula": "RhPt4", "space_group": "I4/m", "share_of_atoms": 0.556, "formation_energy_eV_per_atom": -0.02, "structure_is_from": "Alexandria"}, {"formula": "RuPt", "space_group": "P4/nmm", "share_of_atoms": 0.444, "formation_energy_eV_per_atom": -0.037, "structure_is_from": "Alexandria"}], "energy_above_that_mixture_meV_per_atom": 39}, "notes_on_the_results": {"notes": ["No lower state came from starting with parallel or opposed spins."]}, "run_times": {"relaxation_and_ground_state": ["The learned potential PET-MAD, first guess at the structure, which DFT may not use (9 atoms): 16 s on 4 vCPUs (AMD EPYC).", "r²SCAN single point, 4 runs (9 atoms): from 13 s (375 k-points, light settings) to 18 s (81 k-points, spin-polarised) on 4 vCPUs (AMD EPYC), summing to 59 s.", "r²SCAN single point, 17 runs: from 11 s (9 atoms, 375 k-points, spin-polarised, light settings) to 40 s (18 atoms, 200 k-points, spin-polarised, light settings) on 16 vCPUs, summing to 5.8 min.", "r²SCAN relaxation (9 atoms, 320 k-points, 5 steps): 14 s on 16 vCPUs (AMD EPYC).", "r²SCAN single point with band energies (9 atoms, 375 k-points, bands at 414 k-points): 15 s on 16 vCPUs (AMD EPYC).", "r²SCAN single point with density of states (9 atoms, 144 k-points, 1,152-point k-mesh for the density of states): 12 s on 16 vCPUs (AMD EPYC).", "r²SCAN+SOC single point with density of states (9 atoms, 144 k-points, 1,152-point k-mesh for the density of states): 42 s on 16 vCPUs (AMD EPYC).", "Together these used 2.0 vCPU-hours."]}}